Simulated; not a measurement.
{"formula": "C5H8NO8PSr2", "space_group": "P-1", "property": "relaxed structure and formation energy", "method": {"name": "r²SCAN+rVV10", "program": "dft", "known_error": "On molecular and organic crystals with hydrogen in our tests, none with a Hubbard U, it put 14 formation energies 0.1 eV per atom below their measured enthalpies, and made volumes 5% too small, on average. Its competing phases and elements may have used any of our builds. Put on one zero, their energies agreed within 0.13 meV per atom in nine of ten, but about one magnetic run in fifty ended in another state."}, "notes": ["The hull is built from a list of measured and predicted phases of these elements, in the same method. Most of those were relaxed by a learned potential and then loosely by DFT, which in a few left the potential's cell as it was.", "The formation energy leaves out zero-point energy, which matters with so much hydrogen.", "An organic compound can lie far above the hull and still keep, since its bonds change only over high barriers.", "The groups are judged by their atoms' distances, and leave out bonds to metals.", "A label such as Sr1 counts that element's sites, in the structure's order.", "Our list of phases has no other structure of this formula, so none was compared.", "The gap in r²SCAN+rVV10 is typically 20 to 30% too narrow, by our tests."], "values": {"formation_energy_eV_per_atom": -1.325, "energy_above_hull_meV_per_atom": 146, "cohesive_energy_eV_per_atom": 5.02, "band_gap_eV": 4.66, "gap_is_direct": false, "least_direct_gap_eV": 4.69, "density_g_per_cm3": 2.61, "volume_Å3_per_atom": 10.61, "magnetic_order": "none", "covalent_groups_of_non_metals_per_formula_unit": {"C5H6NO7P": 1, "H2O": 1}, "dimensions_of_bonding": 2, "is_polar": false, "nearest_neighbours_Å": {"O–H": 0.97, "C–H": 1.09, "C–O": 1.25, "C–N": 1.46, "P–O": 1.52, "Sr–O": 2.47}, "neighbours": {"Sr1": "8 O at 2.47 to 2.75 Å", "Sr2": "7 O at 2.53 to 2.71 Å and 1 N at 2.83 Å [2 more O at 3.42 to 3.49 Å]", "C1 and C5": "2 O at 1.25 to 1.27 Å (124 to 125° apart) and 1 C at 1.53 Å", "C2 and C4": "2 H at 1.09 to 1.10 Å (107 to 108° apart), 1 N at 1.46 to 1.47 Å and 1 C at 1.53 Å (N–C–C 111 to 112°)", "C3": "2 H at 1.09 and 1.10 Å (107° apart), 1 N at 1.47 Å and 1 P at 1.81 Å (N–C–P 117°)", "P": "3 O (1 at 1.52 and 2 at 1.54 Å) and 1 C at 1.81 Å", "O1 and O6": "1 P at 1.54 Å and 3 Sr at 2.51 to 2.75 Å", "O2": "2 H at 0.97 and 0.99 Å (107° apart) and 1 Sr at 2.51 Å", "O3": "1 P at 1.52 Å and 2 Sr at 2.47 and 2.60 Å", "O4": "1 C at 1.26 Å", "O5, O7 and O8": "1 C at 1.25 to 1.27 Å and 2 Sr at 2.52 to 2.65 Å", "N": "3 C (1 at 1.46 and 2 at 1.47 Å) and 1 Sr at 2.83 Å", "H1": "1 O at 0.99 Å, facing 1 O at 1.68 Å (O–H···O 173°)", "H2": "1 O at 0.97 Å, facing 1 O at 1.80 Å (O–H···O 169°)", "H3, H4, H5, H6, H7 and H8": "1 C at 1.09 to 1.10 Å"}, "shortest_distances_of_other_pairs_Å": {"Sr–Sr": 3.87}, "lowest_mixture_of_other_formulas": [{"formula": "Sr3(PO4)2", "space_group": "R-3m", "share_of_atoms": 0.229, "formation_energy_eV_per_atom": -3.227, "structure_is_from": "the Materials Project"}, {"formula": "Sr(OH)2·8H2O", "space_group": "P4/ncc", "share_of_atoms": 0.206, "formation_energy_eV_per_atom": -1.251, "structure_is_from": "the Materials Project"}, {"formula": "NH3·H2O", "space_group": "Pbca", "share_of_atoms": 0.203, "formation_energy_eV_per_atom": -0.675}, {"formula": "C", "share_of_atoms": 0.18}, {"formula": "SrCO3", "space_group": "Pnma", "share_of_atoms": 0.1, "formation_energy_eV_per_atom": -2.512, "structure_is_from": "the Materials Project"}, {"formula": "(NH4)7(HPO4)2(PO4)", "space_group": "P2_1", "share_of_atoms": 0.082, "formation_energy_eV_per_atom": -1.047, "structure_is_from": "the Materials Project"}], "energy_above_that_mixture_meV_per_atom": 146}, "measured": ["Measured at 295 K: a = 6.861 Å, b = 7.204 Å, c = 11.517 Å, α = 96.12°, β = 103.54° and γ = 95.26° (Zima et al., Dalton transactions, 2013; COD 7023453). The relaxed volume is 2.9% smaller. In the measured cell, the relaxed fractional coordinates put every atom but H within 0.09 Å of its measured place, and every H within 0.25 Å. A measured place of H is often rough, above all where it was found with X-rays, which hardly see H and put it too near the atom that it is bonded to.", "Measured: volume 10.93 Å³/atom (295 K, diffraction)."], "structure": {"cell": {"a": 6.816, "b": 7.151, "c": 11.318, "alpha": 95.36, "beta": 103.65, "gamma": 95.05}, "sites": [["Sr", "2i", 0.0421, 0.1518, 0.3569], ["Sr", "2i", 0.3037, 0.6655, 0.4197], ["C", "2i", 0.2289, 0.4062, 0.1359], ["C", "2i", 0.293, 0.6045, 0.1083], ["C", "2i", 0.3611, 0.3835, 0.7813], ["C", "2i", 0.4853, 0.9109, 0.1976], ["C", "2i", 0.49, 0.9698, 0.6794], ["P", "2i", 0.1879, 0.3648, 0.6308], ["O", "2i", 0.048, 0.1769, 0.596], ["O", "2i", 0.0508, 0.9817, 0.8645], ["O", "2i", 0.0564, 0.5237, 0.6389], ["O", "2i", 0.1507, 0.2849, 0.0449], ["O", "2i", 0.2511, 0.3771, 0.246], ["O", "2i", 0.3209, 0.3822, 0.539], ["O", "2i", 0.3368, 0.851, 0.6377], ["O", "2i", 0.3677, 1.0015, 0.3734], ["N", "2i", 0.4515, 0.7078, 0.2091], ["H", "2i", 0.0221, 0.1106, 0.096], ["H", "2i", 0.1002, 0.0929, 0.9238], ["H", "2i", 0.1567, 0.6782, 0.0943], ["H", "2i", 0.2786, 0.342, 0.8492], ["H", "2i", 0.3379, 0.5934, 0.021], ["H", "2i", 0.3501, 0.9526, 0.1369], ["H", "2i", 0.3849, 0.0556, 0.8409], ["H", "2i", 0.4034, 0.5363, 0.8008]], "relaxed_in": "r²SCAN+rVV10", "before_relaxation": {"source": "a measured one from the Crystallography Open Database", "space_group": "P-1", "cell": {"a": 6.861, "b": 7.204, "c": 11.517, "alpha": 96.12, "beta": 103.54, "gamma": 95.26}, "sites": [["Sr", "2i", 0.04, 0.1482, 0.3567], ["Sr", "2i", 0.3043, 0.6639, 0.4213], ["C", "2i", 0.227, 0.4016, 0.1397], ["C", "2i", 0.2958, 0.5979, 0.1135], ["C", "2i", 0.3597, 0.3906, 0.7759], ["C", "2i", 0.4889, 0.9044, 0.2022], ["C", "2i", 0.4898, 0.9739, 0.6775], ["P", "2i", 0.1882, 0.3687, 0.6287], ["O", "2i", 0.0489, 0.1822, 0.5956], ["O", "2i", 0.0522, 0.9866, 0.8624], ["O", "2i", 0.0599, 0.5277, 0.6359], ["O", "2i", 0.1529, 0.2804, 0.0503], ["O", "2i", 0.2449, 0.3745, 0.2483], ["O", "2i", 0.3202, 0.3823, 0.5386], ["O", "2i", 0.3381, 0.8581, 0.6346], ["O", "2i", 0.3647, 0.9981, 0.3728], ["N", "2i", 0.4534, 0.7009, 0.2144], ["H", "2i", 0.0124, 0.106, 0.0941], ["H", "2i", 0.1033, 0.069, 0.9175], ["H", "2i", 0.1808, 0.6686, 0.0979], ["H", "2i", 0.2865, 0.3393, 0.8302], ["H", "2i", 0.347, 0.586, 0.0417], ["H", "2i", 0.3769, 0.9375, 0.1426], ["H", "2i", 0.3892, 0.0718, 0.8255], ["H", "2i", 0.3984, 0.5235, 0.8046]]}}, "notes_on_the_results": {"notes": ["DFT reaches this structure both by itself and after a learned potential has taken the relaxation's first steps. No distortion of lower symmetry was looked for, except any that an order of spins or orbitals brings, so the crystal may be unstable against one.", "Through its 8 O, Sr1 shares a face with 1 Sr, edges with 3 Sr and 1 P, and corners with 1 Sr and 2 P. Through its 7 O and 1 N, Sr2 shares a face with 1 Sr, edges with 3 Sr and 1 P, and corners with 1 Sr and 2 P. Through its 3 O, P shares edges with 2 Sr, and corners with 4 Sr. That count leaves out C.", "The strongest bonds, judged by their lengths, form layers, and the shortest contact between those is O–H at 1.80 Å. Between atoms other than H it is O–O at 2.76 Å.", "The formation energy is relative to fcc Sr (ferromagnetic in r²SCAN+rVV10, unlike the real metal; the moments lower that metal by about 8 meV per Sr atom), graphite, black P (measured enthalpies usually start from red P or else from white P, which lies higher), O₂ molecules, N₂ molecules and H₂ molecules.", "The relaxed crystal is itself among the listed phases, and the Materials Project or the COD lists a sample in its space group.", "No moments survive from a start with parallel spins.", "The band gap is indirect, from Γ to the zone-boundary point k = (0.5, −0.5, 0). The least direct gap lies at the zone-boundary point k = (0.5, −0.5, 0). Here k is in the reciprocal axes of the conventional cell."]}, "run_times": {"relaxation_and_ground_state": ["The learned potential PET-MAD, first guess at the structure, which DFT may not use (50 atoms): 33 s on 4 vCPUs (AMD EPYC).", "r²SCAN+rVV10 single point, 2 runs (50 atoms, 24 k-points, spin-polarised): 17 to 25 s each on 16 vCPUs (AMD EPYC).", "r²SCAN+rVV10 relaxation, 4 runs (50 atoms): from 20 s (12 k-points, 8 steps) to 36 s (80 k-points, 2 steps) on 16 vCPUs (AMD EPYC), summing to 1.8 min.", "r²SCAN+rVV10 single point with band energies, 2 runs (50 atoms, 24 k-points): 22 s (bands at 30 k-points) and 30 s (bands at 81 k-points) on 16 vCPUs (AMD EPYC).", "Together these used 57 vCPU-minutes."]}}